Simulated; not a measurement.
{"formula": "Hf4Mn7Ge6", "space_group": "Im-3m", "property": "electric field gradients and quadrupole couplings", "method": {"name": "r²SCAN", "program": "dft", "known_error": "In our tests on 74 crystals, none a known magnet or with a U, 83 quadrupole couplings lay typically 10% from the measured ones, but small ones can be far off, and in four salts with nearly degenerate d orbitals Fe's Mössbauer splittings were mostly 1.6 to 3 times too large."}, "notes": ["The gradients are for atoms at rest. Vzz is the tensor's principal value of largest size. A coupling is the size of eQVzz/h, for the isotope's tabulated quadrupole moment Q (Stone, IAEA, INDC(NDS)-0833, 2021). A site's number counts its element's sites in the structure's order.", "Spin–orbit coupling is left out, which can move the gradients at and beside Hf. In our tests it moved some heavy elements' by next to nothing, and Bi's in Bi₂Se₃ by over half.", "The gradients are those of the magnetic state, whose order, uneven filling of the orbitals or slight distortion can give a site a gradient or an asymmetry that the structure's symmetry forbids. Where it makes a site's atoms differ, the largest is given. An NQR line leaves out the hyperfine field of that order, which would split it.", "The remaining notes are on the crystal's structure and ground state.", "r²SCAN can give a metal moments that are too large, or that the real one lacks, and can choose the wrong order.", "r²SCAN's large moments on Mn made several metals' volumes over 5% too large in our tests."], "caution": "Some of these results are doubtful; see the notes after them.", "structure": {"cell": {"a": 8.077}, "sites": [["Hf", "8c", 0.25, 0.25, 0.25], ["Mn", "2a", 0, 0, 0], ["Mn", "12d", 0.25, 0, 0.5], ["Ge", "12e", 0.3108, 0, 0]], "relaxed_in": "r²SCAN", "starting_structure": "a calculated one from the Alexandria database"}, "values": {"sites": {"Hf": {"Vzz_1e21_V_per_m2": 23.7, "asymmetry": 0.0, "isotope": "177Hf", "quadrupole_coupling_size_MHz": 1930, "highest_NQR_line_MHz": 414}, "Mn1": {"Vzz_1e21_V_per_m2": 0.0}, "Mn2": {"Vzz_1e21_V_per_m2": 1.43, "asymmetry": 0.0, "Vzz_axis": "along ⟨100⟩", "isotope": "55Mn", "quadrupole_coupling_size_MHz": 11.4, "highest_NQR_line_MHz": 3.41}, "Ge": {"Vzz_1e21_V_per_m2": 3.35, "asymmetry": 0.0, "isotope": "73Ge", "quadrupole_coupling_size_MHz": 15.9, "highest_NQR_line_MHz": 2.65}}}, "ground_state": {"method": "r²SCAN", "program": "dft", "energy_above_hull_meV_per_atom": 96, "magnetic_order": "ferrimagnetic"}, "notes_on_the_results": {"notes": ["By Löwdin's projections, Mn2's d orbitals hold 5.77 electrons, and dxy + dx²−y² − (dxz + dyz)/2 − dz² is +0.04, with z along the axis of Vzz. These counts move charge from anions to cations, so they compare only between sites with like neighbours, and to about 0.03 electron. A positive imbalance makes Vzz more positive, but uneven p orbitals, which aren't counted, often outweigh it.", "At Hf and Ge, a coarser mesh of k-points may change the gradient by up to a quarter, or by 0.04 × 10²¹ V/m² where it is small."]}, "run_times": {"this_property": ["r²SCAN single point with electric field gradients, 2 runs (17 atoms, spin-polarised): 22 s (7×7×7 k-mesh) and 44 s (9×9×9 k-mesh) on 16 vCPUs (Intel Xeon).", "r²SCAN single point (17 atoms, 7×7×7 k-mesh, spin-polarised): 41 s on 16 vCPUs (Intel Xeon).", "Together these used 29 vCPU-minutes."]}}